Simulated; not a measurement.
{"formula": "Y2Co2Cu", "space_group": "Immm", "property": "relaxed structure and formation energy", "method": {"name": "r²SCAN", "program": "dft", "known_error": "On magnetic metals in our tests, it missed measured formation enthalpies by 0.08 eV per atom and volumes by 2% on average. Its competing phases and elements may have used one too. Put on one zero, their energies agreed within 0.13 meV per atom in nine of ten, but about one magnetic run in fifty ended in another state."}, "notes": ["A learned potential took the relaxation's first steps, and DFT finished it. No distortion of lower symmetry was looked for, except any that an order of spins or orbitals brings, so the crystal may be unstable against one.", "The hull is built from a list of measured and predicted phases of these elements, in the same method. Most of those were relaxed by a learned potential and then loosely by DFT, which in a few left the potential's cell as it was.", "In our tests the cohesive energies of 22 transition metals missed by 0.4 eV per atom on average, and a compound carries its elements' errors in proportion.", "The states at the Fermi level are averaged over about 0.1 eV.", "The formation energy is relative to hcp Y (ferromagnetic in r²SCAN, unlike the real metal; the moments lower that metal by about 40 meV per Y atom), ferromagnetic fcc Co (lower in r²SCAN than its usual form) and fcc Cu.", "Our list of phases has no other structure of this formula, so none was compared.", "r²SCAN puts the magnetic metals Cr, Fe and Co too low in energy beside many of their compounds, so one that has been made can seem unstable, most of all where that element is among its competing phases. In our tests, the formation energies of CoSb, Co₂P, Zr₂Co, HfCo₂, FeGe, FeSi and Cr₃Si lay about 0.1 to 0.2 eV per atom above measured ones, but those of Pt's alloys with Cr or Fe (CrPt₃, FePt, FePt₃ and Fe₃Pt) lay about as far below.", "r²SCAN can give a metal moments that are too large, or that the real one lacks, and can choose the wrong order."], "structure": {"cell": {"a": 4.381, "b": 4.801, "c": 8.573}, "sites": [["Y", "4i", 0, 0, 0.3078], ["Co", "4g", 0, 0.2546, 0], ["Cu", "2b", 0, 0.5, 0.5]], "relaxed_in": "r²SCAN", "before_relaxation": {"source": "a calculated one from the Alexandria database", "space_group": "Immm", "cell": {"a": 4.116, "b": 5.365, "c": 8.109}, "sites": [["Y", "4i", 0, 0, 0.2924], ["Co", "4g", 0, 0.2836, 0], ["Cu", "2b", 0, 0.5, 0.5]]}}, "values": {"formation_energy_eV_per_atom": -0.114, "energy_above_hull_meV_per_atom": 64, "cohesive_energy_eV_per_atom": 4.43, "band_gap_eV": 0.0, "states_at_fermi_level_per_eV_per_atom": 0.52, "unenhanced_sommerfeld_coefficient_mJ_per_K2_per_mol_of_atoms": 1.22, "density_g_per_cm3": 6.62, "volume_Å3_per_atom": 18.03, "magnetic_order": "antiferromagnetic", "kind_of_order_is_decided_in_this_method": true, "net_moment_μB_per_formula_unit": 0.0, "dimensions_of_bonding": 3, "is_polar": false, "nearest_neighbours_Å": {"Co–Co": 2.36, "Co–Cu": 2.51, "Y–Co": 2.91}, "neighbours": {"Y": "6 Co (2 at 2.91 and 4 at 2.98 Å), 4 Cu (2 at 2.91 and 2 at 3.43 Å) and 5 Y (1 at 3.30 and 4 at 3.40 Å)", "Co": "2 Co at 2.36 and 2.44 Å, 2 Cu at 2.51 Å and 6 Y (2 at 2.91 and 4 at 2.98 Å)", "Cu": "4 Co at 2.51 Å and 8 Y (4 at 2.91 and 4 at 3.43 Å) [distorted icosahedron]"}, "lowest_mixture_of_other_formulas": [{"formula": "Y3Co8", "space_group": "Im-3m", "share_of_atoms": 0.44, "formation_energy_eV_per_atom": -0.14, "structure_is_by_analogy": true}, {"formula": "YCu", "space_group": "Pnma", "share_of_atoms": 0.4, "formation_energy_eV_per_atom": -0.242, "structure_is_from": "the Materials Project"}, {"formula": "YCo", "space_group": "R-3m", "share_of_atoms": 0.16, "formation_energy_eV_per_atom": -0.116, "structure_is_from": "the Materials Project"}], "energy_above_that_mixture_meV_per_atom": 64}, "notes_on_the_results": {"notes": ["The relaxed crystal is itself among the listed phases, one from Alexandria."]}, "run_times": {"relaxation_and_ground_state": ["The learned potential PET-OMat, first guess at the structure, which DFT may not use (5 atoms): 11 s on 4 vCPUs (Intel Xeon).", "r²SCAN single point, 13 runs: from 5 s (5 atoms, 576 k-points, light settings) to 79 s (20 atoms, 144 k-points, spin-polarised, light settings) on 4 vCPUs, summing to 6.5 min.", "r²SCAN relaxation, 6 runs: from 11 s (5 atoms, 432 k-points, spin-polarised, 4 steps) to 38 s (5 atoms, 1,024 k-points, spin-polarised, 4 steps) on 4 vCPUs, summing to 2.2 min.", "r²SCAN relaxation (5 atoms, 576 k-points, 4 steps): 6 s on 16 vCPUs (AMD EPYC).", "r²SCAN single point, 7 runs (spin-polarised, light settings): from 24 s to 1.8 min (both of those: 10 atoms, 288 k-points) on 4 vCPUs, summing to 7.9 min.", "r²SCAN relaxation, 2 runs (5 atoms, 432 k-points, spin-polarised): 12 min (15 steps) and 65 min (14 steps) on 4 vCPUs.", "r²SCAN single point with band energies (10 atoms, 512 k-points, bands at 228 k-points, spin-polarised): 4 s on one H100 GPU.", "Together these used 6.3 vCPU-hours and 4 s of an H100."]}}